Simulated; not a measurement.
{"series": "interstitial O beside site 257 in a stack of monoclinic HfO₂(001) on amorphous SiO₂, and in stacks of the same bonding, by the share of Zr among Hf and Zr", "what_changes": "the share of Zr among Hf and Zr", "about": "These values are gathered from the members' own records, and the series may have further members that aren't given here. A pair of members is compared in the methods that have both. The methods disagree on it if two put it in opposite orders, each by more than any stated margin, and it's otherwise too close to tell if one is within that margin. Signs are counted likewise. A percentage is null where the mean size is within the margin. Agreement between methods doesn't show that they're right.", "quantities": [{"quantity": "the formation energy of charge 0, in eV, with atoms exchanged with their elements", "methods_and_checks": ["Plane-wave PAW DFT, with waves that fade out about a cutoff of 510 eV and end at 561, the one k-point (¼, ¼, ¼) and 0.01 eV of Gaussian smearing. The meta-GGA r²SCAN and the screened hybrid HSE06 each relaxed all the atoms, at a fixed lattice. Each cell is a periodic stack of 200 to 350 atoms or so, and a charge's images are corrected for in a model of layered dielectrics. Each charge has the lowest form that a search found near that site with the charge kept at the defect. Where a level lies outside the stack's gap, one of its charges is only metastable, and may lie several eV over a form that gives its carrier to the bands. A layer's band edges are calculated apart, in the same functional on a k-mesh, and lined up by the potential at its inner atoms. They are the bulk material's, and lack a thin layer's confinement, though a monolayer's are those of the lone sheet. A crystal's have r²SCAN's shift from spin–orbit coupling, which nothing else has, and a glass's lie in the tails of its bands. Against 10 measured levels of dangling bonds at Si and SiC under SiO₂, HSE06 was 0.58 eV off on average (28% of the gap). That failed our check, as it did no better between like cases than predicting no change. On Si its +1/0 levels were on average 0.31 eV too low (28%), and its 0/−1 levels 0.13 eV too high (12%). On SiC those of a C adatom over a second-layer C, which may not be the measured centre, were 2.01 eV too high (62%). Against 46 measured levels of main-group defects in bulk crystals, placed in the middle of such stacks' channels, HSE06 gave a value for 43, and was 0.13 eV off on average (7% of the gap). That missed our marks, but beat predicting no change between like cases. Against 24 measured levels of transition metals placed likewise, HSE06 was 0.18 eV off on average (13% of the gap). That passed our check. Against 9 measured levels in insulators, which are less surely assigned, HSE06 gave a value for 7, and was 0.54 eV off on average (8% of the insulator's calculated gap), mostly too low. That missed our marks, but beat predicting no change between like cases. Against 36 measured valence offsets at insulators, HSE06 was 0.73 eV off on average (36% of their size), mostly too low. That missed our marks, but beat predicting no change between like cases. HSE06's isotropic hyperfine couplings were a median of 22% from 9 measured ones. That missed our marks, but beat predicting no change between like cases."], "members": [{"member": "0%: interstitial O, 5.4 Å into the amorphous SiO₂ from interface 2, monoclinic HfO₂(001) over amorphous SiO₂ (started beside O257), from the valence edge of monoclinic HfO₂", "note": "In HSE06's charge 0 the added atom has displaced one of the stack's own, which leaves O222 as the interstitial. In HSE06's charge −1 and −2 the added atom has pushed one of the stack's own over 2 Å away. The place given is the added atom's, and the trap may lie several Å from it. A cell of twice the area moves HSE06's energy of charge −2 by +0.32 eV, so the values aren't converged to better than that.", "HSE06": 1.95, "HISS": 1.95, "r²SCAN": 1.88}, {"member": "100%: interstitial O, 4.1 Å into the amorphous SiO₂ from interface 1, monoclinic ZrO₂(001) under amorphous SiO₂ (started beside O257), from the valence edge of monoclinic ZrO₂", "HSE06": 1.27, "HISS": 1.27, "r²SCAN": 1.22}], "agreement": {"margin": 0.05, "all methods": {"on_each_member's_sign": {"agree": 2, "disagree": 0}, "on_each_pair's_order": {"agree": 1, "disagree": 0}}, "HISS against HSE06": {"on_each_member's_sign": {"agree": 2, "disagree": 0}, "on_each_pair's_order": {"agree": 1, "disagree": 0}, "mean_difference": 0.0, "mean_absolute_difference_as_percent_of_the_mean_size": 0.0, "mean_absolute_difference_in_changes_between_members_as_percent_of_their_mean_size": 0.0}, "r²SCAN against HSE06": {"on_each_member's_sign": {"agree": 2, "disagree": 0}, "on_each_pair's_order": {"agree": 1, "disagree": 0}, "mean_difference": -0.06, "mean_absolute_difference_as_percent_of_the_mean_size": 3.7, "mean_absolute_difference_in_changes_between_members_as_percent_of_their_mean_size": 2.9}}}, {"quantity": "the formation energy of charge −2, in eV, with atoms exchanged with their elements and the Fermi level at the valence edge that each member names", "methods_and_checks": ["Plane-wave PAW DFT, with waves that fade out about a cutoff of 510 eV and end at 561, the one k-point (¼, ¼, ¼) and 0.01 eV of Gaussian smearing. The meta-GGA r²SCAN and the screened hybrid HSE06 each relaxed all the atoms, at a fixed lattice. Each cell is a periodic stack of 200 to 350 atoms or so, and a charge's images are corrected for in a model of layered dielectrics. Each charge has the lowest form that a search found near that site with the charge kept at the defect. Where a level lies outside the stack's gap, one of its charges is only metastable, and may lie several eV over a form that gives its carrier to the bands. A layer's band edges are calculated apart, in the same functional on a k-mesh, and lined up by the potential at its inner atoms. They are the bulk material's, and lack a thin layer's confinement, though a monolayer's are those of the lone sheet. A crystal's have r²SCAN's shift from spin–orbit coupling, which nothing else has, and a glass's lie in the tails of its bands. Against 10 measured levels of dangling bonds at Si and SiC under SiO₂, HSE06 was 0.58 eV off on average (28% of the gap). That failed our check, as it did no better between like cases than predicting no change. On Si its +1/0 levels were on average 0.31 eV too low (28%), and its 0/−1 levels 0.13 eV too high (12%). On SiC those of a C adatom over a second-layer C, which may not be the measured centre, were 2.01 eV too high (62%). Against 46 measured levels of main-group defects in bulk crystals, placed in the middle of such stacks' channels, HSE06 gave a value for 43, and was 0.13 eV off on average (7% of the gap). That missed our marks, but beat predicting no change between like cases. Against 24 measured levels of transition metals placed likewise, HSE06 was 0.18 eV off on average (13% of the gap). That passed our check. Against 9 measured levels in insulators, which are less surely assigned, HSE06 gave a value for 7, and was 0.54 eV off on average (8% of the insulator's calculated gap), mostly too low. That missed our marks, but beat predicting no change between like cases. Against 36 measured valence offsets at insulators, HSE06 was 0.73 eV off on average (36% of their size), mostly too low. That missed our marks, but beat predicting no change between like cases. HSE06's isotropic hyperfine couplings were a median of 22% from 9 measured ones. That missed our marks, but beat predicting no change between like cases."], "members": [{"member": "0%: interstitial O, 5.5 Å into the amorphous SiO₂ from interface 2, monoclinic HfO₂(001) over amorphous SiO₂ (started beside O257), from the valence edge of monoclinic HfO₂", "note": "In HSE06's charge 0 the added atom has displaced one of the stack's own, which leaves O222 as the interstitial. In HSE06's charge −1 and −2 the added atom has pushed one of the stack's own over 2 Å away. The place given is the added atom's, and the trap may lie several Å from it. A cell of twice the area moves HSE06's energy of charge −2 by +0.32 eV, so the values aren't converged to better than that.", "HSE06": 6.28, "HISS": 7.57, "r²SCAN": 4.58}, {"member": "100%: interstitial O, 2.4 Å into the amorphous SiO₂ from interface 1, monoclinic ZrO₂(001) under amorphous SiO₂ (started beside O257), from the valence edge of monoclinic ZrO₂", "HSE06": 7.46, "HISS": 8.73, "r²SCAN": 5.73}], "agreement": {"margin": 0.05, "all methods": {"on_each_member's_sign": {"agree": 2, "disagree": 0}, "on_each_pair's_order": {"agree": 1, "disagree": 0}}, "HISS against HSE06": {"on_each_member's_sign": {"agree": 2, "disagree": 0}, "on_each_pair's_order": {"agree": 1, "disagree": 0}, "mean_difference": 1.28, "mean_absolute_difference_as_percent_of_the_mean_size": 18.6, "mean_absolute_difference_in_changes_between_members_as_percent_of_their_mean_size": 1.7}, "r²SCAN against HSE06": {"on_each_member's_sign": {"agree": 2, "disagree": 0}, "on_each_pair's_order": {"agree": 1, "disagree": 0}, "mean_difference": -1.71, "mean_absolute_difference_as_percent_of_the_mean_size": 25.0, "mean_absolute_difference_in_changes_between_members_as_percent_of_their_mean_size": 2.5}}}, {"quantity": "the formation energy of charge −1, in eV, with atoms exchanged with their elements and the Fermi level at the valence edge that each member names", "methods_and_checks": ["Plane-wave PAW DFT, with waves that fade out about a cutoff of 510 eV and end at 561, the one k-point (¼, ¼, ¼) and 0.01 eV of Gaussian smearing. The meta-GGA r²SCAN and the screened hybrid HSE06 each relaxed all the atoms, at a fixed lattice. Each cell is a periodic stack of 200 to 350 atoms or so, and a charge's images are corrected for in a model of layered dielectrics. Each charge has the lowest form that a search found near that site with the charge kept at the defect. Where a level lies outside the stack's gap, one of its charges is only metastable, and may lie several eV over a form that gives its carrier to the bands. A layer's band edges are calculated apart, in the same functional on a k-mesh, and lined up by the potential at its inner atoms. They are the bulk material's, and lack a thin layer's confinement, though a monolayer's are those of the lone sheet. A crystal's have r²SCAN's shift from spin–orbit coupling, which nothing else has, and a glass's lie in the tails of its bands. Against 10 measured levels of dangling bonds at Si and SiC under SiO₂, HSE06 was 0.58 eV off on average (28% of the gap). That failed our check, as it did no better between like cases than predicting no change. On Si its +1/0 levels were on average 0.31 eV too low (28%), and its 0/−1 levels 0.13 eV too high (12%). On SiC those of a C adatom over a second-layer C, which may not be the measured centre, were 2.01 eV too high (62%). Against 46 measured levels of main-group defects in bulk crystals, placed in the middle of such stacks' channels, HSE06 gave a value for 43, and was 0.13 eV off on average (7% of the gap). That missed our marks, but beat predicting no change between like cases. Against 24 measured levels of transition metals placed likewise, HSE06 was 0.18 eV off on average (13% of the gap). That passed our check. Against 9 measured levels in insulators, which are less surely assigned, HSE06 gave a value for 7, and was 0.54 eV off on average (8% of the insulator's calculated gap), mostly too low. That missed our marks, but beat predicting no change between like cases. Against 36 measured valence offsets at insulators, HSE06 was 0.73 eV off on average (36% of their size), mostly too low. That missed our marks, but beat predicting no change between like cases. HSE06's isotropic hyperfine couplings were a median of 22% from 9 measured ones. That missed our marks, but beat predicting no change between like cases."], "members": [{"member": "0%: interstitial O, 5.6 Å into the amorphous SiO₂ from interface 2, monoclinic HfO₂(001) over amorphous SiO₂ (started beside O257), from the valence edge of monoclinic HfO₂", "note": "In HSE06's charge 0 the added atom has displaced one of the stack's own, which leaves O222 as the interstitial. In HSE06's charge −1 and −2 the added atom has pushed one of the stack's own over 2 Å away. The place given is the added atom's, and the trap may lie several Å from it. A cell of twice the area moves HSE06's energy of charge −2 by +0.32 eV, so the values aren't converged to better than that.", "HSE06": 4.59, "HISS": 5.43, "r²SCAN": 3.49}, {"member": "100%: interstitial O, 3.7 Å into the amorphous SiO₂ from interface 1, monoclinic ZrO₂(001) under amorphous SiO₂ (started beside O257), from the valence edge of monoclinic ZrO₂", "HSE06": 4.88, "HISS": 5.43, "r²SCAN": 3.94}], "agreement": {"margin": 0.05, "all methods": {"on_each_member's_sign": {"agree": 2, "disagree": 0}, "on_each_pair's_order": {"agree": 0, "disagree": 0, "too_close_to_tell": 1}}, "HISS against HSE06": {"on_each_member's_sign": {"agree": 2, "disagree": 0}, "on_each_pair's_order": {"agree": 0, "disagree": 0, "too_close_to_tell": 1}, "mean_difference": 0.695, "mean_absolute_difference_as_percent_of_the_mean_size": 14.7, "mean_absolute_difference_in_changes_between_members_as_percent_of_their_mean_size": 100.0}, "r²SCAN against HSE06": {"on_each_member's_sign": {"agree": 2, "disagree": 0}, "on_each_pair's_order": {"agree": 1, "disagree": 0}, "mean_difference": -1.02, "mean_absolute_difference_as_percent_of_the_mean_size": 21.5, "mean_absolute_difference_in_changes_between_members_as_percent_of_their_mean_size": 55.2}}}, {"quantity": "the level 0/−1, in eV over the valence edge that each member names", "methods_and_checks": ["Plane-wave PAW DFT, with waves that fade out about a cutoff of 510 eV and end at 561, the one k-point (¼, ¼, ¼) and 0.01 eV of Gaussian smearing. The meta-GGA r²SCAN and the screened hybrid HSE06 each relaxed all the atoms, at a fixed lattice. Each cell is a periodic stack of 200 to 350 atoms or so, and a charge's images are corrected for in a model of layered dielectrics. Each charge has the lowest form that a search found near that site with the charge kept at the defect. Where a level lies outside the stack's gap, one of its charges is only metastable, and may lie several eV over a form that gives its carrier to the bands. A layer's band edges are calculated apart, in the same functional on a k-mesh, and lined up by the potential at its inner atoms. They are the bulk material's, and lack a thin layer's confinement, though a monolayer's are those of the lone sheet. A crystal's have r²SCAN's shift from spin–orbit coupling, which nothing else has, and a glass's lie in the tails of its bands. Against 10 measured levels of dangling bonds at Si and SiC under SiO₂, HSE06 was 0.58 eV off on average (28% of the gap). That failed our check, as it did no better between like cases than predicting no change. On Si its +1/0 levels were on average 0.31 eV too low (28%), and its 0/−1 levels 0.13 eV too high (12%). On SiC those of a C adatom over a second-layer C, which may not be the measured centre, were 2.01 eV too high (62%). Against 46 measured levels of main-group defects in bulk crystals, placed in the middle of such stacks' channels, HSE06 gave a value for 43, and was 0.13 eV off on average (7% of the gap). That missed our marks, but beat predicting no change between like cases. Against 24 measured levels of transition metals placed likewise, HSE06 was 0.18 eV off on average (13% of the gap). That passed our check. Against 9 measured levels in insulators, which are less surely assigned, HSE06 gave a value for 7, and was 0.54 eV off on average (8% of the insulator's calculated gap), mostly too low. That missed our marks, but beat predicting no change between like cases. Against 36 measured valence offsets at insulators, HSE06 was 0.73 eV off on average (36% of their size), mostly too low. That missed our marks, but beat predicting no change between like cases. HSE06's isotropic hyperfine couplings were a median of 22% from 9 measured ones. That missed our marks, but beat predicting no change between like cases."], "members": [{"member": "0%: interstitial O, in charge 0, 5.4 Å into the amorphous SiO₂ from interface 2, monoclinic HfO₂(001) over amorphous SiO₂; in charge −1, 5.6 Å into the amorphous SiO₂ from interface 2, monoclinic HfO₂(001) over amorphous SiO₂ (started beside O257), from the valence edge of monoclinic HfO₂", "note": "In HSE06 these two charges are never the lowest together. In HSE06's charge 0 the added atom has displaced one of the stack's own, which leaves O222 as the interstitial. In HSE06's charge −1 and −2 the added atom has pushed one of the stack's own over 2 Å away. The place given is the added atom's, and the trap may lie several Å from it. A cell of twice the area moves HSE06's energy of charge −2 by +0.32 eV, so the values aren't converged to better than that.", "HSE06": 2.63, "HISS": 3.49, "TASK": 1.43, "r²SCAN": 1.61}, {"member": "100%: interstitial O, in charge 0, 4.1 Å into the amorphous SiO₂ from interface 1, monoclinic ZrO₂(001) under amorphous SiO₂; in charge −1, 3.7 Å into the amorphous SiO₂ from interface 1, monoclinic ZrO₂(001) under amorphous SiO₂ (started beside O257), from the valence edge of monoclinic ZrO₂", "note": "In HSE06 these two charges are never the lowest together.", "HSE06": 3.61, "HISS": 4.16, "TASK": 2.83, "r²SCAN": 2.72}], "agreement": {"margin": 0.05, "HISS against HSE06": {"on_each_member's_sign": {"agree": 2, "disagree": 0}, "on_each_pair's_order": {"agree": 1, "disagree": 0}, "mean_difference": 0.705, "mean_absolute_difference_as_percent_of_the_mean_size": 22.6, "mean_absolute_difference_in_changes_between_members_as_percent_of_their_mean_size": 31.6}, "TASK against HSE06": {"on_each_member's_sign": {"agree": 2, "disagree": 0}, "on_each_pair's_order": {"agree": 1, "disagree": 0}, "mean_difference": -0.99, "mean_absolute_difference_as_percent_of_the_mean_size": 31.7, "mean_absolute_difference_in_changes_between_members_as_percent_of_their_mean_size": 42.9}, "r²SCAN against HSE06": {"on_each_member's_sign": {"agree": 2, "disagree": 0}, "on_each_pair's_order": {"agree": 1, "disagree": 0}, "mean_difference": -0.955, "mean_absolute_difference_as_percent_of_the_mean_size": 30.6, "mean_absolute_difference_in_changes_between_members_as_percent_of_their_mean_size": 13.3}}}, {"quantity": "the level 0/−2, in eV over the valence edge that each member names", "methods_and_checks": ["Plane-wave PAW DFT, with waves that fade out about a cutoff of 510 eV and end at 561, the one k-point (¼, ¼, ¼) and 0.01 eV of Gaussian smearing. The meta-GGA r²SCAN and the screened hybrid HSE06 each relaxed all the atoms, at a fixed lattice. Each cell is a periodic stack of 200 to 350 atoms or so, and a charge's images are corrected for in a model of layered dielectrics. Each charge has the lowest form that a search found near that site with the charge kept at the defect. Where a level lies outside the stack's gap, one of its charges is only metastable, and may lie several eV over a form that gives its carrier to the bands. A layer's band edges are calculated apart, in the same functional on a k-mesh, and lined up by the potential at its inner atoms. They are the bulk material's, and lack a thin layer's confinement, though a monolayer's are those of the lone sheet. A crystal's have r²SCAN's shift from spin–orbit coupling, which nothing else has, and a glass's lie in the tails of its bands. Against 10 measured levels of dangling bonds at Si and SiC under SiO₂, HSE06 was 0.58 eV off on average (28% of the gap). That failed our check, as it did no better between like cases than predicting no change. On Si its +1/0 levels were on average 0.31 eV too low (28%), and its 0/−1 levels 0.13 eV too high (12%). On SiC those of a C adatom over a second-layer C, which may not be the measured centre, were 2.01 eV too high (62%). Against 46 measured levels of main-group defects in bulk crystals, placed in the middle of such stacks' channels, HSE06 gave a value for 43, and was 0.13 eV off on average (7% of the gap). That missed our marks, but beat predicting no change between like cases. Against 24 measured levels of transition metals placed likewise, HSE06 was 0.18 eV off on average (13% of the gap). That passed our check. Against 9 measured levels in insulators, which are less surely assigned, HSE06 gave a value for 7, and was 0.54 eV off on average (8% of the insulator's calculated gap), mostly too low. That missed our marks, but beat predicting no change between like cases. Against 36 measured valence offsets at insulators, HSE06 was 0.73 eV off on average (36% of their size), mostly too low. That missed our marks, but beat predicting no change between like cases. HSE06's isotropic hyperfine couplings were a median of 22% from 9 measured ones. That missed our marks, but beat predicting no change between like cases."], "members": [{"member": "0%: interstitial O, in charge 0, 5.4 Å into the amorphous SiO₂ from interface 2, monoclinic HfO₂(001) over amorphous SiO₂; in charge −2, 5.5 Å into the amorphous SiO₂ from interface 2, monoclinic HfO₂(001) over amorphous SiO₂ (started beside O257), from the valence edge of monoclinic HfO₂", "note": "In HSE06's charge 0 the added atom has displaced one of the stack's own, which leaves O222 as the interstitial. In HSE06's charge −1 and −2 the added atom has pushed one of the stack's own over 2 Å away. The place given is the added atom's, and the trap may lie several Å from it. A cell of twice the area moves HSE06's energy of charge −2 by +0.32 eV, so the values aren't converged to better than that.", "HSE06": 2.16, "HISS": 2.81, "TASK": 1.27, "r²SCAN": 1.35}, {"member": "100%: interstitial O, in charge 0, 4.1 Å into the amorphous SiO₂ from interface 1, monoclinic ZrO₂(001) under amorphous SiO₂; in charge −2, 2.4 Å into the amorphous SiO₂ from interface 1, monoclinic ZrO₂(001) under amorphous SiO₂ (started beside O257), from the valence edge of monoclinic ZrO₂", "HSE06": 3.1, "HISS": 3.73, "TASK": 2.59, "r²SCAN": 2.26}], "agreement": {"margin": 0.05, "HISS against HSE06": {"on_each_member's_sign": {"agree": 2, "disagree": 0}, "on_each_pair's_order": {"agree": 1, "disagree": 0}, "mean_difference": 0.64, "mean_absolute_difference_as_percent_of_the_mean_size": 24.3, "mean_absolute_difference_in_changes_between_members_as_percent_of_their_mean_size": 2.1}, "TASK against HSE06": {"on_each_member's_sign": {"agree": 2, "disagree": 0}, "on_each_pair's_order": {"agree": 1, "disagree": 0}, "mean_difference": -0.7, "mean_absolute_difference_as_percent_of_the_mean_size": 26.6, "mean_absolute_difference_in_changes_between_members_as_percent_of_their_mean_size": 40.4}, "r²SCAN against HSE06": {"on_each_member's_sign": {"agree": 2, "disagree": 0}, "on_each_pair's_order": {"agree": 1, "disagree": 0}, "mean_difference": -0.825, "mean_absolute_difference_as_percent_of_the_mean_size": 31.4, "mean_absolute_difference_in_changes_between_members_as_percent_of_their_mean_size": 3.2}}}, {"quantity": "the level −1/−2, in eV over the valence edge that each member names", "methods_and_checks": ["Plane-wave PAW DFT, with waves that fade out about a cutoff of 510 eV and end at 561, the one k-point (¼, ¼, ¼) and 0.01 eV of Gaussian smearing. The meta-GGA r²SCAN and the screened hybrid HSE06 each relaxed all the atoms, at a fixed lattice. Each cell is a periodic stack of 200 to 350 atoms or so, and a charge's images are corrected for in a model of layered dielectrics. Each charge has the lowest form that a search found near that site with the charge kept at the defect. Where a level lies outside the stack's gap, one of its charges is only metastable, and may lie several eV over a form that gives its carrier to the bands. A layer's band edges are calculated apart, in the same functional on a k-mesh, and lined up by the potential at its inner atoms. They are the bulk material's, and lack a thin layer's confinement, though a monolayer's are those of the lone sheet. A crystal's have r²SCAN's shift from spin–orbit coupling, which nothing else has, and a glass's lie in the tails of its bands. Against 10 measured levels of dangling bonds at Si and SiC under SiO₂, HSE06 was 0.58 eV off on average (28% of the gap). That failed our check, as it did no better between like cases than predicting no change. On Si its +1/0 levels were on average 0.31 eV too low (28%), and its 0/−1 levels 0.13 eV too high (12%). On SiC those of a C adatom over a second-layer C, which may not be the measured centre, were 2.01 eV too high (62%). Against 46 measured levels of main-group defects in bulk crystals, placed in the middle of such stacks' channels, HSE06 gave a value for 43, and was 0.13 eV off on average (7% of the gap). That missed our marks, but beat predicting no change between like cases. Against 24 measured levels of transition metals placed likewise, HSE06 was 0.18 eV off on average (13% of the gap). That passed our check. Against 9 measured levels in insulators, which are less surely assigned, HSE06 gave a value for 7, and was 0.54 eV off on average (8% of the insulator's calculated gap), mostly too low. That missed our marks, but beat predicting no change between like cases. Against 36 measured valence offsets at insulators, HSE06 was 0.73 eV off on average (36% of their size), mostly too low. That missed our marks, but beat predicting no change between like cases. HSE06's isotropic hyperfine couplings were a median of 22% from 9 measured ones. That missed our marks, but beat predicting no change between like cases."], "members": [{"member": "0%: interstitial O, in charge −1, 5.6 Å into the amorphous SiO₂ from interface 2, monoclinic HfO₂(001) over amorphous SiO₂; in charge −2, 5.5 Å into the amorphous SiO₂ from interface 2, monoclinic HfO₂(001) over amorphous SiO₂ (started beside O257), from the valence edge of monoclinic HfO₂", "note": "In HSE06 these two charges are never the lowest together. In HSE06's charge 0 the added atom has displaced one of the stack's own, which leaves O222 as the interstitial. In HSE06's charge −1 and −2 the added atom has pushed one of the stack's own over 2 Å away. The place given is the added atom's, and the trap may lie several Å from it. A cell of twice the area moves HSE06's energy of charge −2 by +0.32 eV, so the values aren't converged to better than that.", "HSE06": 1.69, "HISS": 2.13, "TASK": 1.12, "r²SCAN": 1.08}, {"member": "100%: interstitial O, in charge −1, 3.7 Å into the amorphous SiO₂ from interface 1, monoclinic ZrO₂(001) under amorphous SiO₂; in charge −2, 2.4 Å into the amorphous SiO₂ from interface 1, monoclinic ZrO₂(001) under amorphous SiO₂ (started beside O257), from the valence edge of monoclinic ZrO₂", "note": "In HSE06 these two charges are never the lowest together.", "HSE06": 2.58, "HISS": 3.3, "TASK": 2.35, "r²SCAN": 1.8}], "agreement": {"margin": 0.05, "HISS against HSE06": {"on_each_member's_sign": {"agree": 2, "disagree": 0}, "on_each_pair's_order": {"agree": 1, "disagree": 0}, "mean_difference": 0.58, "mean_absolute_difference_as_percent_of_the_mean_size": 27.2, "mean_absolute_difference_in_changes_between_members_as_percent_of_their_mean_size": 31.5}, "TASK against HSE06": {"on_each_member's_sign": {"agree": 2, "disagree": 0}, "on_each_pair's_order": {"agree": 1, "disagree": 0}, "mean_difference": -0.4, "mean_absolute_difference_as_percent_of_the_mean_size": 18.7, "mean_absolute_difference_in_changes_between_members_as_percent_of_their_mean_size": 38.2}, "r²SCAN against HSE06": {"on_each_member's_sign": {"agree": 2, "disagree": 0}, "on_each_pair's_order": {"agree": 1, "disagree": 0}, "mean_difference": -0.695, "mean_absolute_difference_as_percent_of_the_mean_size": 32.6, "mean_absolute_difference_in_changes_between_members_as_percent_of_their_mean_size": 19.1}}}]}